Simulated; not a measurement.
{"formula": "CaAgZn2F8", "space_group": "I-4m2", "property": "relaxed structure and formation energy", "method": {"name": "r²SCAN", "program": "dft", "known_error": "On oxides and halides in our tests, it missed measured formation enthalpies by 0.07 eV per atom and volumes by 1% on average. Its competing phases and elements may have used any of our builds. Put on one zero, their energies agreed within 0.13 meV per atom in nine of ten, but about one magnetic run in fifty ended in another state."}, "notes": ["A learned potential took the relaxation's first steps, and DFT finished it. No distortion of lower symmetry was looked for, except any that an order of spins or orbitals brings, so the crystal may be unstable against one.", "The hull is built from a list of measured and predicted phases of these elements, in the same method. Most of those were relaxed by a learned potential and then loosely by DFT, which in a few left the potential's cell as it was.", "In our tests the cohesive energies of 22 transition metals missed by 0.4 eV per atom on average, and a compound carries its elements' errors in proportion.", "A label such as Zn1 counts that element's sites, in the structure's order.", "The formation energy is relative to fcc Ag, fcc Ca, hcp Zn and F₂ molecules.", "Our list of phases has no other structure of this formula, so none was compared.", "Its gap is called direct or indirect in the zone of the magnetic cell, which is twice as large as the crystal's primitive cell and folds its bands.", "r²SCAN can choose the wrong magnetic order, or give one to a crystal that really has none."], "caution": "Some of these results are doubtful; see the notes after them.", "structure": {"cell": {"a": 7.02, "c": 6.968}, "sites": [["Ag", "2a", 0, 0, 0], ["Ca", "2c", 0, 0.5, 0.25], ["Zn", "2b", 0, 0, 0.5], ["Zn", "2d", 0, 0.5, 0.75], ["F", "8i", 0.1926, 0, 0.687], ["F", "8i", 0.3085, 0, 0.0552]], "relaxed_in": "r²SCAN", "before_relaxation": {"source": "a calculated one from the Alexandria database", "space_group": "I-4m2", "cell": {"a": 7.148, "c": 7.108}, "sites": [["Ag", "2a", 0, 0, 0], ["Ca", "2c", 0, 0.5, 0.25], ["Zn", "2b", 0, 0, 0.5], ["Zn", "2d", 0, 0.5, 0.75], ["F", "8i", 0.1935, 0, 0.6863], ["F", "8i", 0.3106, 0, 0.0548]]}}, "values": {"formation_energy_eV_per_atom": -2.568, "energy_above_hull_meV_per_atom": 127, "cohesive_energy_eV_per_atom": 3.81, "band_gap_eV": 0.77, "gap_is_direct": false, "least_direct_gap_eV": 0.84, "density_g_per_cm3": 4.17, "volume_Å3_per_atom": 14.31, "magnetic_order": "antiferromagnetic", "kind_of_order_is_decided_in_this_method": true, "net_moment_μB_per_formula_unit": 0.0, "dimensions_of_bonding": 3, "is_polar": false, "nearest_neighbours_Å": {"Zn–F": 1.88, "Ag–F": 2.2, "Ca–F": 2.2}, "neighbours": {"Ag": "8 F (4 at 2.20 and 4 at 2.57 Å)", "Ca": "8 F (4 at 2.20 and 4 at 2.52 Å)", "Zn1": "4 F at 1.88 Å [ZnF₄ tetrahedron, angles 92 to 119°]", "Zn2": "4 F at 1.91 Å [ZnF₄, with angles of 89 and 120°]", "F1": "1 Zn at 1.88 Å, 1 Ca at 2.20 Å and 1 Ag at 2.57 Å", "F2": "1 Zn at 1.91 Å, 1 Ag at 2.20 Å (Zn–F–Ag 145°) and 1 Ca at 2.52 Å"}, "shortest_distances_of_other_pairs_Å": {"Ag–Zn": 3.48, "Ca–Zn": 3.48, "Ag–Ca": 3.92, "Zn–Zn": 3.92}, "lowest_mixture_of_other_formulas": [{"formula": "ZnF2", "space_group": "P4_2/mnm", "share_of_atoms": 0.5, "formation_energy_eV_per_atom": -2.591, "structure_is_from": "the Materials Project"}, {"formula": "CaAgF4", "space_group": "I4/mcm", "share_of_atoms": 0.5, "formation_energy_eV_per_atom": -2.798, "structure_is_by_analogy": true}], "energy_above_that_mixture_meV_per_atom": 127}, "notes_on_the_results": {"notes": ["Through its 8 F, Ag shares edges with 4 Ca and 2 Zn, and corners with 4 Zn. Through its 8 F, Ca shares edges with 4 Ag and 2 Zn, and corners with 4 Zn. Through its 4 F, Zn1 shares edges with 2 Ag, and corners with 4 Ca. Through its 4 F, Zn2 shares edges with 2 Ca, and corners with 4 Ag.", "Without a U, the gap in r²SCAN of a compound with moments on an open d shell can be several times too narrow."]}, "run_times": {"relaxation_and_ground_state": ["The learned potential PET-MAD, first guess at the structure, which DFT may not use (12 atoms): 13 s on 4 vCPUs (AMD EPYC).", "r²SCAN single point, 10 runs: from 10 s (12 atoms, 5×5×5 k-mesh, light settings) to 30 s (24 atoms, 48 k-points, spin-polarised, light settings) on 4 vCPUs (AMD EPYC), summing to 3.1 min.", "r²SCAN single point, 4 runs (spin-polarised): from 11 s (48 atoms, 3×3×3 k-mesh, light settings) to 34 s (48 atoms, 4×4×4 k-mesh) on 16 vCPUs (AMD EPYC), summing to 79 s.", "r²SCAN relaxation (12 atoms, 5×5×5 k-mesh, spin-polarised, 5 steps): 11 s on 16 vCPUs (AMD EPYC).", "r²SCAN single point with band energies, 3 runs (24 atoms, 128 k-points, spin-polarised): from 27 s (bands at 10 k-points) to 61 s (bands at 91 k-points) on 16 vCPUs (AMD EPYC), summing to 2.0 min.", "Together these used 69 vCPU-minutes."]}}